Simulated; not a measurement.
{"formula": "Cs2PbZn2S4", "space_group": "C2/m", "property": "band gap", "method": {"name": "HSE06, without phonons or spin–orbit coupling, but for the values that name the coupling", "program": "dft", "known_error": "In our tests on 56 compounds of Tl, Pb or Bi, HSE06 without spin–orbit coupling missed the measured gap by 0.5 eV on average, and was usually too wide."}, "notes": ["HSE06's band edges were sought on its k-mesh, at points where the ground state's bands lie at or near their edges, and where its own levels pointed to a narrower gap. So a place that symmetry doesn't fix is usually taken from those bands, and is only rough.", "The change that spin–orbit coupling makes to the gap is from HSE06 made self-consistent with it.", "In our tests on 16 gaps under 4 eV, HSE06 with the coupling was 0.2 eV narrower than measured on average, and it can be 1 eV narrower in an ionic crystal.", "Coordinates of k are in the reciprocal axes of the conventional cell."], "values": {"band_gap_eV": 2.31, "gap_type": "indirect", "valence_top_at": "near k = (1, 0.18, −0.5)", "conduction_bottom_at": "zone-boundary point k = (0, 0, 0.5)", "least_direct_gap_eV": 2.6, "least_direct_gap_at": "near k = (0, 0.11, 0.47)", "band_gap_with_spin_orbit_eV": 2.11, "least_direct_gap_with_spin_orbit_eV": 2.39}, "structure": {"cell": {"a": 15.822, "b": 4.065, "c": 8.074, "beta": 109.73}, "sites": [["Cs", "4i", 0.131, 0, 0.5333], ["Pb", "2a", 0, 0, 0], ["Zn", "4i", 0.3277, 0, 0.0293], ["S", "4i", 0.2054, 0, 0.1472], ["S", "4i", 0.4677, 0, 0.2342]], "relaxed_in": "r²SCAN+rVV10", "starting_structure": "a calculated one from the Alexandria database"}, "ground_state": {"method": "r²SCAN+rVV10", "program": "dft", "energy_above_hull_meV_per_atom": 21, "band_gap_eV": 1.85, "band_gap_with_spin_orbit_eV": 1.66, "magnetic_order": "none"}, "run_times": {"this_property": ["HSE06 single point with band energies, 2 runs (9 atoms): 15 s (36 k-points, bands at 4 k-points) and 15 s (16 k-points, bands at 3 k-points) on 16 vCPUs (Intel Xeon).", "HSE06+SOC single point with band energies (9 atoms, 16 k-points, bands at 3 k-points): 64 s on 16 vCPUs (Intel Xeon).", "Together these used 25 vCPU-minutes."]}}